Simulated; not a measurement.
{"formula": "SrBi2O6", "space_group": "P-31m", "property": "relaxed structure and ground state", "method": {"name": "r²SCAN0", "program": "dft", "in_general": "The crystal is relaxed with density functional theory in a plane-wave PAW code, using r²SCAN0, a hybrid of r²SCAN with a quarter of exact exchange, with spin. DFT starts from a learned potential's guess (PET-MAD or PET-OMat) where that lies near the starting structure, and from the starting structure too where the guess goes far. A few collinear magnetic orders are tried wherever a moment survives, and the relaxation keeps the starting symmetry unless such an order lowers it. All this is at 0 K, for perfectly ordered crystals, without zero-point energy, spin–orbit coupling, a Hubbard U or long-range dispersion forces. Here r²SCAN relaxes each crystal first and searches its magnetic orders. r²SCAN0 then relaxes it again on a coarser k-mesh, and its energy is corrected to the usual mesh by the change that r²SCAN shows between the two. In HSE06, where we tested it, that leaves an error of about 2 meV per atom in an insulator, and up to 20 in a metal. Where both functionals give a crystal no moments and a gap of over 0.15 eV, and r²SCAN shows that the coarser mesh displaces its structure, that is corrected in the same way."}, "structure": {"cell": {"a": 5.508, "c": 5.347}, "sites": [["Sr", "1a", 0, 0, 0], ["Bi", "2d", "1/3", "2/3", 0.5], ["O", "6k", 0.3713, 0, 0.287]], "relaxed_in": "r²SCAN0", "starting_structure": "a measured one from the Crystallography Open Database", "before_relaxation": {"space_group": "P-31m", "cell": {"a": 5.541, "c": 5.34}, "sites": [["Sr", "1a", 0, 0, 0], ["Bi", "2d", "1/3", "2/3", 0.5], ["O", "6k", 0.3722, 0, 0.2764]]}}, "values": {"volume_Å3_per_atom": 15.61, "density_g_per_cm3": 7.11, "formation_energy_eV_per_atom": -1.402, "band_gap_eV": 4.07, "least_direct_gap_eV": 4.17, "magnetic_order": "none"}, "measured": ["Measured at an unlisted temperature: a = 5.541 Å and c = 5.340 Å (Kumada et al., Journal of Asian Ceramic Societies 2, 150, 2014; COD 1544910). The relaxed volume is 1.1% smaller. In the measured cell, the relaxed fractional coordinates put every atom within 0.06 Å of its measured place."], "notes_on_the_results": {"notes": ["Relaxed SrBi₂O₆: space group P-31m, 9 atoms in the primitive cell, 15.61 Å³ per atom, 7.11 g/cm³", "Neighbours: Sr has 6 O at 2.56 Å [SrO₆ octahedron]. Bi has 6 O at 2.08 Å [BiO₆ octahedron, angles 80 to 95°]. O has 2 Bi at 2.08 Å (100° apart) and 1 Sr at 2.56 Å. The shortest Bi–Bi distance is 3.18 Å.", "Formation energy: −1.402 eV per atom, from fcc Sr (space group Fm-3m, ferromagnetic in the lowest state that our search found in r²SCAN0, unlike the real metal), rhombohedral Bi (space group R-3m) and O₂ molecules.", "Magnetism: no moments.", "r²SCAN had relaxed the crystal to 16.04 Å³ per atom.", "Band gap (r²SCAN0): 4.07 eV, indirect, from a point near k = (0.33, 0.33, 0.23) to Γ. The least direct gap is 4.17 eV, at Γ. On this structure r²SCAN's gap is 2.04 eV, and its least direct gap is 2.26 eV. Here k is in the reciprocal axes of the conventional cell."]}, "run_times": {"this_calculation": ["r²SCAN single point, 4 runs (9 atoms): from 4 s (4×4×4 k-mesh) to 7 s (7×7×7 k-mesh) on 4 vCPUs, summing to 23 s.", "r²SCAN relaxation (9 atoms, 80 k-points, 4 steps): 18 s on 4 vCPUs (AMD EPYC 7R43).", "r²SCAN0 relaxation (9 atoms, 4×4×4 k-mesh, 6 steps): 43 s on 16 vCPUs (AMD EPYC).", "r²SCAN single point with band energies, 3 runs (9 atoms, 80 k-points): from 4 s (bands at 21 k-points) to 7 s (bands at 15 k-points) on 4 vCPUs, summing to 18 s.", "r²SCAN0 single point with band energies (9 atoms, 80 k-points, bands at 1 k-point): 11 s on 16 vCPUs (AMD EPYC).", "Together these used 18 vCPU-minutes."]}}